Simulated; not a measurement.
{"formula": "Ni7Ir3", "space_group": "C2/m", "property": "electric field gradients and quadrupole couplings", "method": {"name": "r²SCAN", "program": "our DFT code", "known_error": "These runs use our DFT code's usual PAW data, as the ground state did."}, "notes": ["The gradients are for atoms at rest. Vzz is the tensor's principal value of largest size. A coupling is the size of eQVzz/h, for the isotope's tabulated quadrupole moment Q (Stone, IAEA, INDC(NDS)-0833, 2021). A site's number counts its element's sites in the structure's order.", "Spin–orbit coupling is left out, which can move the gradients at and beside Ir. In our tests it moved some heavy elements' by next to nothing, and Bi's in Bi₂Se₃ by over half.", "The gradients are those of the magnetic state, whose order, uneven filling of the orbitals or slight distortion can give a site a gradient or an asymmetry that the structure's symmetry forbids. Where it makes a site's atoms differ, the largest is given. An NQR line leaves out the hyperfine field of that order, which would split it.", "The remaining notes are on the crystal's structure and ground state.", "The magnetic orders were compared without spin–orbit coupling, which is strong on Ir, and can change which is lowest.", "r²SCAN can give a metal moments that are too large, or that the real one lacks, and can choose the wrong order."], "caution": "Some of these results are doubtful; see the notes after them.", "structure": {"cell": {"a": 13.015, "b": 3.624, "c": 5.121, "beta": 101}, "sites": [["Ni", "2a", 0, 0, 0], ["Ni", "4i", 0.1992, 0, 0.5971], ["Ni", "4i", 0.4015, 0, 0.1999], ["Ni", "4i", 0.4028, 0, 0.7014], ["Ir", "2c", 0, 0, 0.5], ["Ir", "4i", 0.1994, 0, 0.1064]], "relaxed_in": "r²SCAN", "starting_structure": "a calculated one from the Alexandria database"}, "values": {"sites": {"Ni1": {"Vzz_1e21_V_per_m2": -2.83, "asymmetry": 0.76, "isotope": "61Ni", "quadrupole_coupling_size_MHz": 11.1, "highest_NQR_line_MHz": 6.04}, "Ni2": {"Vzz_1e21_V_per_m2": -1.62, "asymmetry": 0.58, "isotope": "61Ni", "quadrupole_coupling_size_MHz": 6.34, "highest_NQR_line_MHz": 3.34}, "Ni3": {"Vzz_1e21_V_per_m2": 2.45, "asymmetry": 0.23, "isotope": "61Ni", "quadrupole_coupling_size_MHz": 9.6, "highest_NQR_line_MHz": 4.84}, "Ni4": {"Vzz_1e21_V_per_m2": 1.85, "asymmetry": 0.22, "isotope": "61Ni", "quadrupole_coupling_size_MHz": 7.23, "highest_NQR_line_MHz": 3.64}, "Ir1": {"Vzz_1e21_V_per_m2": -2.52, "asymmetry": 0.87, "Vzz_axis": "towards a neighbouring Ni", "isotope": "191Ir", "quadrupole_coupling_size_MHz": 49.8, "highest_NQR_line_MHz": 27.9}, "Ir2": {"Vzz_1e21_V_per_m2": -1.22, "asymmetry": 0.01, "Vzz_axis": "towards a neighbouring Ni", "isotope": "191Ir", "quadrupole_coupling_size_MHz": 24.2, "highest_NQR_line_MHz": 12.1}}}, "ground_state": {"method": "r²SCAN", "program": "our DFT code", "energy_above_hull_meV_per_atom": 50, "magnetic_order": "ferromagnetic"}, "notes_on_the_results": {"notes": ["By Löwdin's projections in our DFT code, Ir1's d orbitals hold 8.13 electrons, and dxy + dx²−y² − (dxz + dyz)/2 − dz² is −0.05, with z along the axis of Vzz; Ir2's d orbitals hold 8.06 electrons, and dxy + dx²−y² − (dxz + dyz)/2 − dz² is 0.00, with z along the axis of Vzz. These counts move charge from anions to cations, so they compare only between sites with like neighbours, and to about 0.03 electron. A positive imbalance makes Vzz more positive, but uneven p orbitals, which aren't counted, often outweigh it.", "The gradient at Ir1 and Ir2 is less sure than the known error says.", "The gradient at Ni1, Ni2, Ni3 and Ni4 is less sure than the known error says. In our repeats of gradients over 0.3 × 10²¹ V/m² that passed our other checks, our DFT code's and VASP's sizes differed by over a quarter at 17 of 48 sites of Ni, against 4% of the sites of most other elements.", "At Ni1, Ni2, Ni3 and Ni4, a coarser mesh of k-points may change the gradient by up to a quarter, or by 0.04 × 10²¹ V/m² where it is small.", "Where the asymmetry is near 1, Vzz's sign and axis say little."]}, "run_times": {"this_property": ["Our DFT code, r²SCAN single point with electric field gradients (10 atoms, 3,600 k-points, spin-polarised): 2.7 min on 16 vCPUs (Intel Xeon).", "Our DFT code, r²SCAN single point with electric field gradients on a coarser k-mesh as a check (10 atoms, 1,600 k-points, spin-polarised): 2.9 min on 16 vCPUs (Intel Xeon).", "Our DFT code, r²SCAN single point (10 atoms, 768 k-points, spin-polarised): 91 s on 16 vCPUs (AMD EPYC).", "Together these used 1.9 vCPU-hours."]}}